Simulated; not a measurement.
{"formula": "Cr4Ga", "space_group": "I4/m", "property": "relaxed structure and formation energy", "method": {"name": "r²SCAN", "program": "dft", "known_error": "On magnetic metals in our tests, it missed measured formation enthalpies by 0.08 eV per atom and volumes by 2% on average. Its competing phases and elements may have used any of our builds. Put on one zero, their energies agreed within 0.13 meV per atom in nine of ten, but about one magnetic run in fifty ended in another state."}, "notes": ["A learned potential took the relaxation's first steps, and DFT finished it. No distortion of lower symmetry was looked for, except any that an order of spins or orbitals brings, so the crystal may be unstable against one.", "The hull is built from a list of measured and predicted phases of these elements, in the same method. Most of those were relaxed by a learned potential and then loosely by DFT, which in a few left the potential's cell as it was.", "In our tests the cohesive energies of 22 transition metals missed by 0.4 eV per atom on average, and a compound carries its elements' errors in proportion.", "Our list of phases has no other structure of this formula, so none was compared.", "r²SCAN puts the magnetic metals Cr, Fe and Co too low in energy beside many of their compounds, so one that has been made can seem unstable, most of all where that element is among its competing phases. In our tests, the formation energies of CoSb, Co₂P, Zr₂Co, HfCo₂, FeGe, FeSi and Cr₃Si lay about 0.1 to 0.2 eV per atom above measured ones, but those of Pt's alloys with Cr or Fe (CrPt₃, FePt, FePt₃ and Fe₃Pt) lay about as far below.", "r²SCAN can give a metal moments that are too large, or that the real one lacks, and can choose the wrong order.", "r²SCAN's large moments on Cr made several metals' volumes over 5% too large in our tests."], "caution": "Some of these results are doubtful; see the notes after them.", "values": {"formation_energy_eV_per_atom": -0.062, "energy_above_hull_meV_per_atom": 0, "cohesive_energy_eV_per_atom": 3.42, "band_gap_eV": 0.0, "states_at_fermi_level_per_eV_per_atom": 0.04, "unenhanced_sommerfeld_coefficient_mJ_per_K2_per_mol_of_atoms": 0.09, "density_g_per_cm3": 6.96, "volume_Å3_per_atom": 13.26, "magnetic_order": "antiferromagnetic", "kind_of_order_is_decided_in_this_method": true, "net_moment_μB_per_formula_unit": 0.0, "dimensions_of_bonding": 3, "is_polar": false, "nearest_neighbours_Å": {"Cr–Cr": 2.56, "Cr–Ga": 2.62}, "neighbours": {"Cr": "11 Cr (6 at 2.56 and 5 at 2.93 to 3.03 Å) and 3 Ga (2 at 2.62 and 1 at 2.93 Å)", "Ga": "12 Cr (8 at 2.62 and 4 at 2.93 Å) and 2 Ga at 3.00 Å"}, "lowest_mixture_of_other_formulas": [{"formula": "Cr", "share_of_atoms": 0.6}, {"formula": "CrGa", "space_group": "P4/mmm", "share_of_atoms": 0.4, "formation_energy_eV_per_atom": -0.126, "structure_is_by_analogy": true}], "energy_above_that_mixture_meV_per_atom": -12}, "structure": {"cell": {"a": 6.649, "c": 2.999}, "sites": [["Cr", "8h", 0.1946, 0.3961, 0], ["Ga", "2a", 0, 0, 0]], "relaxed_in": "r²SCAN", "before_relaxation": {"source": "a calculated one from the Alexandria database", "space_group": "I4/m", "cell": {"a": 6.44, "c": 2.906}, "sites": [["Cr", "8h", 0.188, 0.3892, 0], ["Ga", "2a", 0, 0, 0]]}}, "notes_on_the_results": {"notes": ["The states at the Fermi level are averaged over about 0.1 eV. Its bands overlap so little that this average may be what gives it most of them, so they and the Sommerfeld coefficient are only rough.", "The formation energy is relative to antiferromagnetic bcc Cr and α-Ga.", "The relaxed crystal is itself among the listed phases, one from Alexandria.", "It has no gap, as the valence and conduction bands overlap, by at least 0.15 eV."]}, "run_times": {"relaxation_and_ground_state": ["The learned potential PET-OMat, first guess at the structure, which DFT may not use (5 atoms): 11 s on 4 vCPUs (AMD EPYC).", "r²SCAN single point, 20 runs: from 7 s (5 atoms, 160 k-points, spin-polarised) to 49 s (5 atoms, 648 k-points, spin-polarised, light settings) on 4 vCPUs, summing to 5.9 min.", "r²SCAN single point, 6 runs (10 atoms, spin-polarised): from 8 s (640 k-points) to 13 s (324 k-points, light settings) on 16 vCPUs (AMD EPYC), summing to 63 s.", "r²SCAN relaxation (5 atoms, 648 k-points, 7 steps): 12 s on 4 vCPUs (AMD EPYC).", "r²SCAN relaxation, 5 runs (spin-polarised): from 12 s (5 atoms, 648 k-points, 8 steps) to 57 s (5 atoms, 648 k-points, 18 steps) on 16 vCPUs, summing to 2.4 min.", "r²SCAN single point with band energies, 5 runs (10 atoms, 640 k-points, spin-polarised): from 9 s (bands at 15 k-points) to 22 s (bands at 228 k-points) on 16 vCPUs (AMD EPYC), summing to 76 s.", "Together these used 1.7 vCPU-hours."]}}